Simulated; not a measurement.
{"formula": "HgZnTe2", "space_group": "Pmn2_1", "property": "spin–orbit splittings at the band edges", "method": {"name": "r²SCAN with spin–orbit coupling", "program": "dft", "known_error": "In our tests on 11 semiconductors with no atom heavier than tellurium, r²SCAN's split-off energies were typically 5% under the measured ones (in Carrier and Wei, arXiv:cond-mat/0403409), while its gaps are usually too narrow, and its spin splittings have had only one test against measurement (Sakano et al., arXiv:1205.3005)."}, "notes": ["The bands, and so the gap, were made self-consistent with spin–orbit coupling, with no atom moved.", "Coordinates of k are in the reciprocal axes of the conventional cell.", "The remaining notes are on the crystal's structure and ground state.", "The ground state's two gaps alone don't show whether spin–orbit coupling has inverted the bands.", "With spin–orbit coupling a gap in r²SCAN+rVV10 is usually too narrow, unless the bands are inverted, so it needn't be nearer the real one than the gap without."], "caution": "Some of these results are doubtful; see the notes after them.", "values": {"r²SCAN_gap_without_the_coupling_eV": 0.51, "r²SCAN_gap_with_the_coupling_eV": 0.32, "valence_top_at": "near k = (0, 0.01, 0)", "conduction_bottom_at": "near k = (0, 0.01, 0)", "valence_spin_splitting_meV": 0, "valence_spin_splitting_coefficient_α_eV_Å": "under 0.05", "conduction_spin_splitting_meV": 5, "conduction_spin_splitting_coefficient_α_eV_Å": 0.59}, "structure": {"cell": {"a": 4.429, "b": 7.731, "c": 7.295}, "sites": [["Hg", "2a", 0, 0.0959, 0], ["Zn", "2a", 0, 0.421, 0.4995], ["Te", "2a", 0, 0.0993, 0.6144], ["Te", "2a", 0, 0.4362, 0.1357]], "relaxed_in": "r²SCAN+rVV10", "starting_structure": "a calculated one from the Alexandria database"}, "ground_state": {"method": "r²SCAN+rVV10", "program": "dft", "energy_above_hull_meV_per_atom": 18, "magnetic_order": "none"}, "notes_on_the_results": {"notes": ["In so narrow a gap the coupling may have inverted the bands, which this calculation doesn't check.", "r²SCAN's gap with the coupling, 0.32 eV, is well under HSE06's with spin–orbit coupling, 0.69, which can make the spin splittings many times too large.", "Without the coupling, the valence edge at Γ has three levels within 308 meV. With it, the second pair of levels there lies 192 meV lower than the first, and the third 902 meV lower. The closest fit to one threefold level has a split-off energy of 777 meV. That doesn't count as a value, since levels so far apart may be unrelated, and fit by chance.", "Without the coupling, the conduction edge isn't a threefold level that lies clear of the other bands, so it gets no split-off energy.", "Spins at the valence edge: the band's two branches lie within 1 meV of each other. Near Γ they have no splitting that is linear in k, or one with a coefficient under 0.05 eV Å. The fit gives about 0.033, which is too small to be resolved here.", "Spins at the conduction edge: the band's two branches lie 5.0 meV apart. The edge lies 0.004 Å⁻¹ from Γ, where time reversal makes them meet, and 1.0 meV lower than the band there. Near Γ they part by 2αk, with a linear coefficient α of 0.59 eV Å along [0 1 0] and next to nothing across it. The spins keep mostly to one axis, along [1 0 0]. Their component along it makes up 99% of their squared length, with each direction of k weighted by its splitting squared. Rashba's pattern makes up 59% of the spins' squared length, with the same weights.", "The remaining notes are on the crystal's structure and ground state.", "Another structure of this formula, one built by analogy in space group I-42d, lies 16 meV per atom below the crystal.", "In r²SCAN+rVV10, a gap as narrow as this crystal's is often half the real one, or less."]}, "run_times": {"this_property": ["r²SCAN single point, 2 runs (8 atoms): 15 s (160 k-points) and 17 s (54 k-points) on 4 vCPUs (AMD EPYC).", "r²SCAN single point with band energies (8 atoms, 90 k-points, bands at 120 k-points): 13 s on 16 vCPUs (AMD EPYC).", "r²SCAN single point with band energies (8 atoms, 90 k-points, bands at 4 k-points): 22 s on 4 vCPUs (AMD EPYC).", "r²SCAN+SOC single point with band energies (8 atoms, 60 k-points, with a search for the band edges over many further k-points): 46 s on 16 vCPUs (AMD EPYC).", "Together these used 19 vCPU-minutes."]}}